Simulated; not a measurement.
{"formula": "C6H5O3PSn", "space_group": "Cc", "property": "Mössbauer parameters", "of": {"nucleus": "119Sn"}, "method": {"name": "r²SCAN+rVV10", "program": "dft", "known_error": "In our tests its isomer shifts missed 27 measured ones by 0.12 mm/s on average, and its splittings were typically a quarter off, and too large for tin(II)."}, "notes": ["The parameters are for atoms at rest. Velocities are for the γ ray of 23.87 keV. The splitting has the sign of eQVzz, for the excited level's tabulated quadrupole moment Q of −132 mb (Stone, IAEA, INDC(NDS)-0833, 2021).", "The isomer shift is against CaSnO₃ or SnO₂, from the density at the nucleus by a straight line that is fitted to the measured shifts of 27 sites. How well it ranks similar crystals hasn't been tested.", "Spin–orbit coupling is left out, which can move the gradients at and beside Sn. In our tests it moved some heavy elements' by next to nothing, and Bi's in Bi₂Se₃ by over half.", "The remaining notes are on the crystal's structure and ground state.", "The gap in r²SCAN+rVV10 is typically 20 to 30% too narrow, by our tests."], "caution": "The crystal's structure or ground state is in some doubt; see the notes after the results.", "values": {"sites": {"Sn": {"isomer_shift_mm_per_s": 3.16, "quadrupole_splitting_mm_per_s": 2.11, "Vzz_1e21_V_per_m2": -25.2, "asymmetry": 0.25, "Vzz_axis": "at 43° to its shortest bond (to O)"}}}, "structure": {"cell": {"a": 4.873, "b": 23.131, "c": 6.821, "beta": 107.19}, "sites": [["Sn", "4a", 0, 0.0594, 0], ["H", "4a", -0.1525, 0.2487, 0.6152], ["H", "4a", 0.1969, 0.4138, 0.8509], ["H", "4a", 0.163, 0.3329, 0.6089], ["H", "4a", 0.1314, 0.1757, 0.6238], ["H", "4a", 0.0923, 0.2568, 0.3762], ["C", "4a", -0.1275, 0.2833, 0.7262], ["C", "4a", 0.065, 0.3763, 0.8572], ["C", "4a", 0.0456, 0.3307, 0.721], ["C", "4a", 0.2475, 0.1745, 0.5107], ["C", "4a", 0.2268, 0.2196, 0.3731], ["C", "4a", 0.4119, 0.1257, 0.5011], ["P", "4a", 0.3857, 0.0628, 0.6486], ["O", "4a", 0.1711, 0.0235, 0.497], ["O", "4a", 0.1808, 0.4669, 0.2241], ["O", "4a", 0.2795, 0.084, 0.8256]], "relaxed_in": "r²SCAN+rVV10", "starting_structure": "a measured one from the Crystallography Open Database"}, "ground_state": {"method": "r²SCAN+rVV10", "program": "dft", "energy_above_hull_meV_per_atom": 118, "magnetic_order": "none"}, "notes_on_the_results": {"notes": ["By Löwdin's projections, Sn's valence shell holds 1.75 s and 1.28 p electrons, of which the p orbital along the axis of Vzz holds 0.63 electrons, and the two across it 0.32 each on average. These counts move charge from anions to cations, so they compare only between sites with like neighbours, and to about 0.03 electron. In our tests such counts followed large changes of a gradient, but not always those of about 10%. In a few test crystals an s electron was worth about +3.6 mm/s of shift, and a p electron −0.4.", "The remaining notes are on the crystal's structure and ground state.", "The crystal's relaxation moved far from the starting structure.", "Its volume ends 7% smaller and its cell's b ends 6% shorter than in the measured structure from which it began. The calculation leaves out thermal and zero-point expansion."]}, "run_times": {"this_property": ["r²SCAN+rVV10 single point with electric field gradients (32 atoms, 120 k-points): 19 s on 16 vCPUs (AMD EPYC).", "r²SCAN+rVV10 single point (32 atoms, 120 k-points): 29 s on 16 vCPUs (AMD EPYC).", "Together these used 13 vCPU-minutes."]}}